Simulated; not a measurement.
{"material": "β-Al₁.₂₅Ga₀.₇₅O₃/β-Al₀.₅Ga₁.₅O₃ on β-Al₀.₅Ga₁.₅O₃(010)", "family": "junctions of β-Ga₂O₃'s alloys", "design": {"substrate": "beta-Al0.5Ga1.5O3", "face": "010", "first": "beta-Al1.25Ga0.75O3", "second": "beta-Al0.5Ga1.5O3"}, "junction": "β-Al₁.₂₅Ga₀.₇₅O₃/β-Al₀.₅Ga₁.₅O₃ on β-Al₀.₅Ga₁.₅O₃(010)", "structure": "β-gallia", "substrate": "β-Al₀.₅Ga₁.₅O₃", "face": "(010)", "method": {"program": "dft", "version": "0.2.0 for most permittivities and relaxations of superlattices", "settings": "PAW at 520 eV. Each layer is relaxed in r²SCAN as a strained bulk crystal. Its band edges are those of a dielectric-dependent hybrid, which is PBE0 with its share of exact exchange set once to the inverse of the layer's electronic permittivity in r²SCAN. r²SCAN adds the shifts from a finer k-mesh and from spin–orbit coupling. The potentials at the atoms of an r²SCAN superlattice line up the two layers, whose middles are held while the interfaces relax, and the barriers are the mean of its two interfaces'."}, "check_against_measurements": {"summary": "The barrier for electrons was compared with 10 measured junctions of β-(Al,Ga)₂O₃ on β-Ga₂O₃ (Bhuiyan et al., 2020, 2021 and 2023; Wakabayashi et al., 2018), each a valence offset from photoemission plus measured gaps, with up to 52% Al, which was rounded to eighths. Its mean error was 0.07 eV in a value and 0.12 eV in a change between two junctions, but nine of the ten come from one laboratory and are uncertain by 0.15 to 0.2 eV, and four are on (100), which isn't offered here since its calculated value depends by up to 0.2 eV on where the alloy's cell is cut. The barrier for holes, on which the type of alignment rests, failed its check, and the face's effect, alloys with In or more Al, other substrates and the gaps are unchecked.", "properties": {"barrier for electrons": {"bar": "met", "least_change_taken_as_resolved": "0.2 eV"}}, "failed": {"barrier for holes": "an error in a change of 0.133 eV, against a bar of 0.06 and 0.125 for predicting no change"}}, "warnings": "An alloy is one small ordered cell, the interfaces are undoped, and the atoms don't vibrate. Whether a layer could be grown, or would relax its strain, separate or take another structure, is untested.", "definitions": "The barrier for electrons is the second layer's conduction edge less the first's, and that for holes is the first's valence edge less the second's. Of the four methods, the last is the result, and the only one that the check against measurements speaks of. The substrate only sets the lattice in the plane. Strain is positive under tension, against a lattice that in an alloy is interpolated linearly between calculated ones.", "barriers_from_the_first_layer_into_the_second_eV": {"r²SCAN": {"electrons": -0.758, "holes": 0.106}, "HSE06": {"electrons": -0.724, "holes": 0.066}, "dielectric-dependent hybrid": {"electrons": -0.826, "holes": -0.119}, "that hybrid with spin–orbit coupling": {"electrons": -0.826, "holes": -0.119}}, "calculated_alignment": "straddling (type I)", "layers": [{"material": "β-Al₁.₂₅Ga₀.₇₅O₃", "is_an_ordered_model_of_an_alloy": true, "strains_along_the_cell_vectors_in_the_plane_percent": [1.25, 1.39], "principal_strains_in_the_plane_percent": [1.23, 1.45], "strain_along_the_growth_percent": -1.18, "mean_bonds_A": {"Al–O": 1.938, "Al–O in tetrahedra": 1.791, "Ga–O in tetrahedra": 1.845}, "electronic_permittivity_r2scan": 3.26, "share_of_exact_exchange": 0.307, "orbitals_of_the_edges_r2scan": {"valence": {"O 2p": 0.98, "Al 3p": 0.006, "Ga 4p": 0.006}, "conduction": {"O 2s": 0.3, "O 2p": 0.068, "Al 3s": 0.231, "Al 3p": 0.006, "Ga 4s": 0.378, "Ga 4p": 0.017}}, "gap_eV": {"r²SCAN": 4.046, "HSE06": 5.184, "dielectric-dependent hybrid": 6.528, "that hybrid with spin–orbit coupling": 6.528}, "structure_before_relaxing_A": {"symbols": ["O", "O", "O", "O", "O", "O", "O", "O", "O", "O", "O", "O", "Al", "Al", "Al", "Al", "Al", "Ga", "Ga", "Ga"], "cell": [[5.761, 0.0, 0.0], [-2.910677, 11.787965, 0.0], [0.0, 0.0, 2.934458]], "positions": [[0.153448, 1.945014, 0.0], [2.739896, 2.039318, 0.0], [0.036881, 5.846831, 0.0], [2.813442, 5.941134, 0.0], [0.110427, 9.748647, 0.0], [2.696875, 9.842951, 0.0], [4.26878, 0.047152, 1.467229], [1.565766, 3.854665, 1.467229], [4.152213, 3.948968, 1.467229], [-1.30189, 7.838997, 1.467229], [1.284557, 7.933301, 1.467229], [-1.418457, 11.740813, 1.467229], [2.962416, 4.007908, 0.0], [-0.112093, 7.780057, 0.0], [1.343246, 1.886074, 1.467229], [1.507077, 9.901891, 1.467229], [4.318034, 1.060917, 0.0], [-1.467711, 10.727048, 0.0], [-0.012373, 4.833066, 1.467229], [2.862695, 6.954899, 1.467229]]}, "structure_after_relaxing_A": {"symbols": ["O", "O", "O", "O", "O", "O", "O", "O", "O", "O", "O", "O", "Al", "Al", "Al", "Al", "Al", "Ga", "Ga", "Ga"], "cell": [[5.761, 0.0, 0.0], [-2.910677, 11.787965, 0.0], [0.0, 0.0, 2.922964]], "positions": [[0.157919, 1.871302, -0.0], [2.769632, 2.034347, -0.0], [0.044249, 5.913835, 0.0], [2.811131, 5.863357, -0.0], [0.12483, 9.739723, -0.0], [2.637988, 9.891467, 0.0], [4.270745, 0.065795, 1.461482], [1.571142, 3.796375, 1.461482], [4.115679, 3.956667, 1.461482], [-1.259775, 7.835107, 1.461482], [1.278035, 7.975623, 1.461482], [-1.405201, 11.796287, 1.461482], [2.937204, 3.982577, -0.0], [-0.06969, 7.78456, 0.0], [1.359475, 1.861633, 1.461482], [1.465246, 9.950975, 1.461482], [4.322882, 1.06915, 0.0], [-1.483114, 10.710113, -0.0], [-0.018018, 4.812134, 1.461482], [2.872873, 6.968622, 1.461482]]}}, {"material": "β-Al₀.₅Ga₁.₅O₃", "is_an_ordered_model_of_an_alloy": true, "strains_along_the_cell_vectors_in_the_plane_percent": [0.0, 0.0], "principal_strains_in_the_plane_percent": [-0.0, 0.0], "strain_along_the_growth_percent": -0.35, "mean_bonds_A": {"Al–O": 1.939, "Ga–O": 1.987, "Ga–O in tetrahedra": 1.842}, "electronic_permittivity_r2scan": 3.55, "share_of_exact_exchange": 0.282, "orbitals_of_the_edges_r2scan": {"valence": {"O 2p": 0.984, "Ga 3d": 0.011}, "conduction": {"O 2s": 0.308, "O 2p": 0.046, "Al 3s": 0.074, "Ga 4s": 0.559, "Ga 4p": 0.012}}, "gap_eV": {"r²SCAN": 3.394, "HSE06": 4.526, "dielectric-dependent hybrid": 5.583, "that hybrid with spin–orbit coupling": 5.583}, "structure_before_relaxing_A": {"symbols": ["O", "O", "O", "O", "O", "O", "O", "O", "O", "O", "O", "O", "Al", "Al", "Ga", "Ga", "Ga", "Ga", "Ga", "Ga"], "cell": [[5.761, 0.0, 0.0], [-2.910677, 11.787965, 0.0], [0.0, 0.0, 3.007]], "positions": [[0.153448, 1.945014, 0.0], [2.739896, 2.039318, 0.0], [0.036881, 5.846831, 0.0], [2.813442, 5.941134, 0.0], [0.110427, 9.748647, 0.0], [2.696875, 9.842951, 0.0], [4.26878, 0.047152, 1.5035], [1.565766, 3.854665, 1.5035], [4.152213, 3.948968, 1.5035], [-1.30189, 7.838997, 1.5035], [1.284557, 7.933301, 1.5035], [-1.418457, 11.740813, 1.5035], [2.962416, 4.007908, 0.0], [-0.112093, 7.780057, 0.0], [1.343246, 1.886074, 1.5035], [1.507077, 9.901891, 1.5035], [4.318034, 1.060917, 0.0], [-1.467711, 10.727048, 0.0], [-0.012373, 4.833066, 1.5035], [2.862695, 6.954899, 1.5035]]}, "structure_after_relaxing_A": {"symbols": ["O", "O", "O", "O", "O", "O", "O", "O", "O", "O", "O", "O", "Al", "Al", "Ga", "Ga", "Ga", "Ga", "Ga", "Ga"], "cell": [[5.761, 0.0, 0.0], [-2.910677, 11.787965, 0.0], [0.0, 0.0, 2.996331]], "positions": [[0.148571, 1.977294, -0.0], [2.762828, 2.112978, -0.0], [0.02595, 5.896006, -0.0], [2.824373, 5.89196, 0.0], [0.087495, 9.674987, 0.0], [2.701752, 9.810671, 0.0], [4.266325, 0.030011, 1.498166], [1.598847, 3.895765, 1.498166], [4.111105, 3.992489, 1.498166], [-1.260782, 7.795476, 1.498166], [1.251476, 7.8922, 1.498166], [-1.416002, 11.757954, 1.498166], [2.954173, 4.044732, -0.0], [-0.10385, 7.743233, 0.0], [1.365793, 1.907407, 1.498166], [1.48453, 9.880558, 1.498166], [4.314434, 1.085655, -0.0], [-1.464111, 10.702311, 0.0], [-0.021219, 4.838561, 1.498166], [2.871541, 6.949404, 1.498166]]}}], "superlattice": {"thicknesses_A": {"β-Al₀.₅Ga₁.₅O₃": 10.5, "β-Al₁.₂₅Ga₀.₇₅O₃": 10.2}, "atoms_held": [2, 5, 9, 12, 16, 19, 22, 25, 29, 32, 36, 39, 44, 47, 50, 53, 58, 61, 64, 67, 71, 74, 78, 81, 85, 88, 93, 96, 100, 103, 107, 110, 113, 116, 121, 124, 127, 130, 135, 138], "structure_before_relaxing_A": {"symbols": ["O", "O", "O", "O", "O", "O", "O", "O", "O", "O", "O", "O", "O", "O", "O", "O", "O", "O", "O", "O", "O", "O", "O", "O", "O", "O", "O", "O", "O", "O", "O", "O", "O", "O", "O", "O", "O", "O", "O", "O", "O", "O", "Al", "Al", "Al", "Al", "Al", "Al", "Al", "Ga", "Ga", "Ga", "Ga", "Ga", "Ga", "Ga", "Ga", "Ga", "Ga", "Ga", "Ga", "Ga", "Ga", "Ga", "Ga", "Ga", "Ga", "Ga", "Ga", "Ga", "O", "O", "O", "O", "O", "O", "O", "O", "O", "O", "O", "O", "O", "O", "O", "O", "O", "O", "O", "O", "O", "O", "O", "O", "O", "O", "O", "O", "O", "O", "O", "O", "O", "O", "O", "O", "O", "O", "O", "O", "O", "O", "Al", "Al", "Al", "Al", "Al", "Al", "Al", "Al", "Al", "Al", "Al", "Al", "Al", "Al", "Al", "Al", "Al", "Ga", "Ga", "Ga", "Ga", "Ga", "Ga", "Ga", "Ga", "Ga", "Ga", "Ga"], "cell": [[5.761, 0.0, 0.0], [-2.910677, 11.787965, 0.0], [0.0, 0.0, 20.717532]], "positions": [[0.148571, 1.977294, -0.0], [0.148571, 1.977294, 2.996331], [0.148571, 1.977294, 5.992662], [0.148571, 1.977294, 8.988993], [2.762828, 2.112978, 2.996331], [2.762828, 2.112978, 5.992662], [2.762828, 2.112978, 8.988993], [0.02595, 5.896006, -0.0], [0.02595, 5.896006, 2.996331], [0.02595, 5.896006, 5.992662], [0.02595, 5.896006, 8.988993], [2.824373, 5.89196, 2.996331], [2.824373, 5.89196, 5.992662], [2.824373, 5.89196, 8.988993], [0.087495, 9.674987, -0.0], [0.087495, 9.674987, 2.996331], [0.087495, 9.674987, 5.992662], [0.087495, 9.674987, 8.988993], [2.701752, 9.810671, 2.996331], [2.701752, 9.810671, 5.992662], [2.701752, 9.810671, 8.988993], [4.266325, 0.030011, 1.498166], [4.266325, 0.030011, 4.494497], [4.266325, 0.030011, 7.490828], [1.598847, 3.895765, 1.498166], [1.598847, 3.895765, 4.494497], [1.598847, 3.895765, 7.490828], [1.598847, 3.895765, 10.487159], [4.111105, 3.992489, 1.498166], [4.111105, 3.992489, 4.494497], [4.111105, 3.992489, 7.490828], [-1.260782, 7.795476, 1.498166], [-1.260782, 7.795476, 4.494497], [-1.260782, 7.795476, 7.490828], [-1.260782, 7.795476, 10.487159], [1.251476, 7.8922, 1.498166], [1.251476, 7.8922, 4.494497], [1.251476, 7.8922, 7.490828], [-1.416002, 11.757954, 1.498166], [-1.416002, 11.757954, 4.494497], [-1.416002, 11.757954, 7.490828], [-1.416002, 11.757954, 10.487159], [2.954173, 4.044732, -0.0], [2.954173, 4.044732, 2.996331], [2.954173, 4.044732, 5.992662], [2.954173, 4.044732, 8.988993], [-0.10385, 7.743233, 2.996331], [-0.10385, 7.743233, 5.992662], [-0.10385, 7.743233, 8.988993], [1.365793, 1.907407, 1.498166], [1.365793, 1.907407, 4.494497], [1.365793, 1.907407, 7.490828], [1.48453, 9.880558, 1.498166], [1.48453, 9.880558, 4.494497], [1.48453, 9.880558, 7.490828], [1.48453, 9.880558, 10.487159], [4.314434, 1.085655, -0.0], [4.314434, 1.085655, 2.996331], [4.314434, 1.085655, 5.992662], [4.314434, 1.085655, 8.988993], [-1.464111, 10.702311, 2.996331], [-1.464111, 10.702311, 5.992662], [-1.464111, 10.702311, 8.988993], [-0.021219, 4.838561, 1.498166], [-0.021219, 4.838561, 4.494497], [-0.021219, 4.838561, 7.490828], [2.871541, 6.949404, 1.498166], [2.871541, 6.949404, 4.494497], [2.871541, 6.949404, 7.490828], [2.871541, 6.949404, 10.487159], [0.157919, 1.871302, 11.94864], [0.157919, 1.871302, 14.871604], [0.157919, 1.871302, 17.794568], [2.769632, 2.034347, 11.94864], [2.769632, 2.034347, 14.871604], [2.769632, 2.034347, 17.794568], [2.769632, 2.034347, 0.0], [0.044249, 5.913835, 11.94864], [0.044249, 5.913835, 14.871604], [0.044249, 5.913835, 17.794568], [2.811131, 5.863357, 11.94864], [2.811131, 5.863357, 14.871604], [2.811131, 5.863357, 17.794568], [2.811131, 5.863357, 0.0], [0.12483, 9.739723, 11.94864], [0.12483, 9.739723, 14.871604], [0.12483, 9.739723, 17.794568], [2.637988, 9.891467, 11.94864], [2.637988, 9.891467, 14.871604], [2.637988, 9.891467, 17.794568], [2.637988, 9.891467, 0.0], [4.270745, 0.065795, 10.487158], [4.270745, 0.065795, 13.410122], [4.270745, 0.065795, 16.333086], [4.270745, 0.065795, 19.25605], [1.571142, 3.796375, 13.410122], [1.571142, 3.796375, 16.333086], [1.571142, 3.796375, 19.25605], [4.115679, 3.956667, 10.487158], [4.115679, 3.956667, 13.410122], [4.115679, 3.956667, 16.333086], [4.115679, 3.956667, 19.25605], [-1.259775, 7.835107, 13.410122], [-1.259775, 7.835107, 16.333086], [-1.259775, 7.835107, 19.25605], [1.278035, 7.975623, 10.487158], [1.278035, 7.975623, 13.410122], [1.278035, 7.975623, 16.333086], [1.278035, 7.975623, 19.25605], [1.505476, 0.008322, 13.410122], [1.505476, 0.008322, 16.333086], [1.505476, 0.008322, 19.25605], [2.937204, 3.982577, 11.94864], [2.937204, 3.982577, 14.871604], [2.937204, 3.982577, 17.794568], [-0.06969, 7.78456, 11.94864], [-0.06969, 7.78456, 14.871604], [-0.06969, 7.78456, 17.794568], [-0.06969, 7.78456, 0.0], [1.359475, 1.861633, 10.487158], [1.359475, 1.861633, 13.410122], [1.359475, 1.861633, 16.333086], [1.359475, 1.861633, 19.25605], [1.465246, 9.950975, 13.410122], [1.465246, 9.950975, 16.333086], [1.465246, 9.950975, 19.25605], [4.322882, 1.06915, 11.94864], [4.322882, 1.06915, 14.871604], [4.322882, 1.06915, 17.794568], [-1.483114, 10.710113, 11.94864], [-1.483114, 10.710113, 14.871604], [-1.483114, 10.710113, 17.794568], [-1.483114, 10.710113, 0.0], [-0.018018, 4.812134, 10.487158], [-0.018018, 4.812134, 13.410122], [-0.018018, 4.812134, 16.333086], [-0.018018, 4.812134, 19.25605], [2.872873, 6.968622, 13.410122], [2.872873, 6.968622, 16.333086], [2.872873, 6.968622, 19.25605]]}, "structure_after_relaxing_A": {"symbols": ["O", "O", "O", "O", "O", "O", "O", "O", "O", "O", "O", "O", "O", "O", "O", "O", "O", "O", "O", "O", "O", "O", "O", "O", "O", "O", "O", "O", "O", "O", "O", "O", "O", "O", "O", "O", "O", "O", "O", "O", "O", "O", "Al", "Al", "Al", "Al", "Al", "Al", "Al", "Ga", "Ga", "Ga", "Ga", "Ga", "Ga", "Ga", "Ga", "Ga", "Ga", "Ga", "Ga", "Ga", "Ga", "Ga", "Ga", "Ga", "Ga", "Ga", "Ga", "Ga", "O", "O", "O", "O", "O", "O", "O", "O", "O", "O", "O", "O", "O", "O", "O", "O", "O", "O", "O", "O", "O", "O", "O", "O", "O", "O", "O", "O", "O", "O", "O", "O", "O", "O", "O", "O", "O", "O", "O", "O", "O", "O", "Al", "Al", "Al", "Al", "Al", "Al", "Al", "Al", "Al", "Al", "Al", "Al", "Al", "Al", "Al", "Al", "Al", "Ga", "Ga", "Ga", "Ga", "Ga", "Ga", "Ga", "Ga", "Ga", "Ga", "Ga"], "cell": [[5.761, 0.0, 0.0], [-2.910677, 11.787965, 0.0], [0.0, 0.0, 20.717532]], "positions": [[0.172089, 1.948775, -0.044149], [0.147026, 1.979303, 2.993425], [0.148571, 1.977294, 5.992662], [0.184871, 1.958202, 9.044316], [2.758013, 2.110435, 2.997934], [2.762828, 2.112978, 5.992662], [2.744614, 2.097893, 9.02199], [0.034415, 5.906559, 0.025157], [0.026855, 5.902782, 3.000634], [0.02595, 5.896006, 5.992662], [0.030186, 5.897768, 8.977809], [2.824216, 5.888506, 2.999749], [2.824373, 5.89196, 5.992662], [2.817368, 5.877403, 8.976664], [0.107277, 9.709165, -0.030078], [0.092193, 9.67785, 2.996849], [0.087495, 9.674987, 5.992662], [0.092665, 9.69525, 8.984877], [2.700424, 9.808737, 2.991654], [2.701752, 9.810671, 5.992662], [2.706511, 9.837416, 8.991918], [4.268842, 0.042339, 1.492727], [4.266325, 0.030011, 4.494497], [4.275386, 0.048411, 7.506291], [1.594984, 3.885463, 1.502048], [1.598847, 3.895765, 4.494497], [1.596486, 3.889435, 7.492035], [1.578234, 3.823496, 10.482856], [4.113348, 3.978546, 1.511278], [4.111105, 3.992489, 4.494497], [4.113081, 3.978001, 7.487247], [-1.261234, 7.815644, 1.50509], [-1.260782, 7.795476, 4.494497], [-1.26129, 7.798012, 7.487692], [-1.261894, 7.814802, 10.462642], [1.25747, 7.907632, 1.49805], [1.251476, 7.8922, 4.494497], [1.254051, 7.899571, 7.491545], [-1.420305, 11.750322, 1.514987], [-1.416002, 11.757954, 4.494497], [-1.410471, 11.765705, 7.476524], [-1.405494, 11.807445, 10.453271], [2.944021, 4.021492, 0.027579], [2.951261, 4.036035, 3.002913], [2.954173, 4.044732, 5.992662], [2.946117, 4.022447, 8.97622], [-0.099937, 7.752599, 3.001013], [-0.10385, 7.743233, 5.992662], [-0.094842, 7.755095, 8.977513], [1.353781, 1.893377, 1.485272], [1.365793, 1.907407, 4.494497], [1.35794, 1.904199, 7.505819], [1.493688, 9.899274, 1.484673], [1.48453, 9.880558, 4.494497], [1.486822, 9.896505, 7.493667], [1.492065, 9.923918, 10.487175], [4.318266, 1.079878, -0.022051], [4.311503, 1.089338, 2.995219], [4.314434, 1.085655, 5.992662], [4.32563, 1.105003, 9.012613], [-1.463106, 10.695844, 3.006252], [-1.464111, 10.702311, 5.992662], [-1.456809, 10.726571, 8.979834], [-0.023081, 4.835732, 1.512526], [-0.021219, 4.838561, 4.494497], [-0.024021, 4.835215, 7.485192], [2.875612, 6.953293, 1.510029], [2.871541, 6.949404, 4.494497], [2.870845, 6.950383, 7.48825], [2.874861, 6.951732, 10.460478], [0.170243, 1.8849, 11.949775], [0.157919, 1.871302, 14.871604], [0.159175, 1.876316, 17.789553], [2.775213, 2.04784, 11.937251], [2.769632, 2.034347, 14.871604], [2.773054, 2.039588, 17.79959], [2.743809, 2.090113, -0.020619], [0.037429, 5.902294, 11.934528], [0.044249, 5.913835, 14.871604], [0.041647, 5.909612, 17.797583], [2.81295, 5.867416, 11.938337], [2.811131, 5.863357, 14.871604], [2.813068, 5.870354, 17.79842], [2.81781, 5.881463, 0.023534], [0.105792, 9.718781, 11.987221], [0.12483, 9.739723, 14.871604], [0.120458, 9.731596, 17.789913], [2.68192, 9.865025, 12.005933], [2.637988, 9.891467, 14.871604], [2.647611, 9.877166, 17.782617], [2.670693, 9.856715, -0.050554], [4.274123, 0.075369, 10.531407], [4.274298, 0.070092, 13.411236], [4.270745, 0.065795, 16.333086], [4.266198, 0.017385, 19.195636], [1.572845, 3.799483, 13.410762], [1.571142, 3.796375, 16.333086], [1.576225, 3.822069, 19.245983], [4.110817, 3.975794, 10.455508], [4.115165, 3.954905, 13.401843], [4.115679, 3.956667, 16.333086], [4.11176, 3.973649, 19.270858], [-1.258236, 7.816415, 13.410365], [-1.259775, 7.835107, 16.333086], [-1.257095, 7.817091, 19.263553], [1.259824, 7.914077, 10.467333], [1.275385, 7.966854, 13.411123], [1.278035, 7.975623, 16.333086], [1.274368, 7.961262, 19.256669], [1.513613, 0.02041, 13.409943], [1.505476, 0.008322, 16.333086], [1.504801, 0.023503, 19.273318], [2.939728, 3.999953, 11.932251], [2.937204, 3.982577, 14.871604], [2.938034, 3.999403, 17.801488], [-0.083372, 7.766913, 11.940937], [-0.06969, 7.78456, 14.871604], [-0.074671, 7.776032, 17.795577], [-0.087034, 7.764893, 0.020352], [1.38007, 1.892759, 10.498245], [1.362971, 1.871848, 13.417108], [1.359475, 1.861633, 16.333086], [1.375952, 1.887218, 19.232086], [1.463353, 9.942906, 13.422392], [1.465246, 9.950975, 16.333086], [1.464079, 9.9173, 19.235879], [4.33278, 1.095133, 11.968841], [4.322882, 1.06915, 14.871604], [4.32575, 1.074193, 17.780585], [-1.467099, 10.733775, 11.938389], [-1.483114, 10.710113, 14.871604], [-1.482055, 10.716886, 17.80618], [-1.47064, 10.708628, 0.011952], [-0.01693, 4.816935, 10.457057], [-0.018555, 4.814898, 13.405206], [-0.018018, 4.812134, 16.333086], [-0.018136, 4.818613, 19.269882], [2.869609, 6.967112, 13.406115], [2.872873, 6.968622, 16.333086], [2.87192, 6.969606, 19.266361]]}}, "run_times": ["r²SCAN relaxation of a strained layer in the DFT code, 2 runs (20 atoms): 26 to 63 s each on 16 vCPUs (AMD EPYC, Intel Xeon).", "r²SCAN bands and permittivity of a strained layer in the DFT code, 2 runs (20 atoms): 60 to 71 s each on 16 vCPUs (AMD EPYC).", "r²SCAN, HSE06, dielectric-dependent hybrid and spin–orbit levels of a strained layer in the DFT code, 2 runs (20 atoms): 65 to 105 s each on 16 vCPUs (AMD EPYC, Intel Xeon).", "r²SCAN relaxation of the superlattice (140 atoms): 108 s on 16 vCPUs (AMD EPYC)."]}